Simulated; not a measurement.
{"formula": "Ni9In2Ga", "space_group": "P4/mmm", "property": "magnetic moments under pressure", "method": {"name": "r²SCAN, from cells of slightly less and more volume with the shape and atoms relaxed, at 0 K", "program": "dft", "known_error": "In our tests of r²SCAN on three strongly magnetic metals, the net moment's fall with pressure was within 12% of the measured one in two of them, but three times too small in YFe₂, and in 29 crystals whose d ln m/d ln V was 1 or more, another meta-GGA found no magnetic order in half, and typically differed by a factor of two in the rest."}, "notes": ["The remaining notes are on the crystal's structure and ground state.", "r²SCAN can give a metal moments that are too large, or that the real one lacks, and can choose the wrong order."], "structure": {"cell": {"a": 3.658, "c": 10.873}, "sites": [["Ni", "1a", 0, 0, 0], ["Ni", "2e", 0, 0.5, 0.5], ["Ni", "2g", 0, 0, 0.3281], ["Ni", "4i", 0, 0.5, 0.1537], ["In", "2h", 0.5, 0.5, 0.3274], ["Ga", "1c", 0.5, 0.5, 0]], "relaxed_in": "r²SCAN", "starting_structure": "a calculated one from the Alexandria database"}, "values": {"log_moment_slope_with_log_volume": 1.25, "hydrostatic_bulk_modulus_GPa": 181}, "ground_state": {"method": "r²SCAN", "program": "dft", "energy_above_hull_meV_per_atom": 51, "magnetic_order": "ferromagnetic"}, "notes_on_the_results": {"notes": ["With 2% less and more volume (steps of 0.02 in ln V), and the shape and atoms relaxed, in the same magnetic order, the pressure changes by +3.80 and −3.44 GPa, which is a bulk modulus of 181 GPa. Each 1% of volume changes a by 0.33% and c by 0.33%.", "The integral of the spin density's size, which is 0.34 μB per atom, changes by −2.48% when squeezed and by +2.51% when stretched, so d ln m/d ln V is 1.25. The net moment changes by −0.044 and +0.045 μB per formula unit."]}, "run_times": {"this_property": ["r²SCAN relaxation in a fixed cell, 5 runs (12 atoms, 588 k-points, spin-polarised): from 19 s (2 steps) to 54 s (3 steps) on 16 vCPUs (Intel Xeon), summing to 3.1 min."]}}